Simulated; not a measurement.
{"formula": "Ag3MnCl2F6", "space_group": "C2/m", "property": "plasma frequency and Fermi velocity", "method": {"name": "r²SCAN+U (U = 1.7 eV on Mn)", "program": "The DFT code and BoltzTraP2 26.3.1", "known_error": "In our tests on 28 metals, its plasma frequencies missed the measured ones by 13% in the median and were mostly too high, most of all in the magnets Fe and FeSn, at 1.7 and 2.6 times the measured."}, "notes": ["BoltzTraP2 interpolated the bands from 787 irreducible k-points. The sums over the Fermi surface are at 300 K, without spin–orbit coupling, averaged over magnetic domains. The plasma frequency is Drude's, unscreened. All electrons are taken to have one mean free path λ, which isn't calculated. Correlations that make electrons heavier are left out.", "These figures depend on the U, and this method can leave a real Mott insulator metallic.", "These are the figures of the magnetic order that is given, and can change much with that order.", "The remaining notes are on the crystal's structure and ground state.", "r²SCAN+U can choose the wrong magnetic order, or give one to a crystal that really has none."], "caution": "The crystal's structure or ground state is in some doubt; see the notes after the results.", "values": {"plasma_frequency_eV": 1.03, "rms_fermi_velocity_1e5_m_per_s": 1.47, "resistivity_times_mean_free_path_1e-16_ohm_m2": 71.0, "lowest_plasma_frequency_eV": 0.68, "highest_plasma_frequency_eV": 1.36, "resistivity_times_mean_free_path_along_best_axis_1e-16_ohm_m2": 44.7, "resistivity_times_mean_free_path_along_worst_axis_1e-16_ohm_m2": 133}, "structure": {"cell": {"a": 12.62, "b": 6.351, "c": 4.723, "beta": 91.96}, "sites": [["Ag", "2a", 0, 0, 0], ["Ag", "4f", 0.25, 0.25, 0.5], ["Mn", "2d", 0, 0.5, 0.5], ["Cl", "4i", 0.1858, 0, 0.858], ["F", "4i", 0.3815, 0, 0.2748], ["F", "8j", 0.0614, 0.2938, 0.2915]], "relaxed_in": "r²SCAN+U (U = 1.7 eV on Mn)", "starting_structure": "a calculated one from the Alexandria database"}, "ground_state": {"method": "r²SCAN+U", "program": "dft", "energy_above_hull_meV_per_atom": 0, "magnetic_order": "antiferromagnetic", "kind_of_order_is_decided_in_this_method": false}, "notes_on_the_results": {"notes": ["The plasma frequency is 1.36 eV at 19° from [10−1], 0.93 along b and 0.68 at 30° from [101], with a root mean square of 1.03. On their own k-mesh, these sums have 0.30 states per eV and atom at the Fermi level.", "The resistivity times λ is 44.7 × 10⁻¹⁶ Ω m² at 19° from [10−1], 81.0 along b and 133 at 30° from [101], with a harmonic mean of 71.0.", "The remaining notes are on the crystal's structure and ground state.", "The magnetic order is undecided, since the lowest states are too close to rank with confidence.", "In its magnetic order, a distortion strains the crystal by up to 0.5% and shifts atoms by up to 0.01 Å, which is averaged out in the structure that is given.", "The ground state's Fermi level lies about 0.4 eV below a gap of about 1.4 eV, with 2 holes between them for every 24 atoms.", "The crystal comes out as a metal with its U, which suits insulators: a U favours moments, and an order of charges or orbitals that would open a gap can be missed."]}, "run_times": {"this_property": ["r²SCAN+U single point with band energies, 7 runs (24 atoms, 256 k-points, spin-polarised): from 3.2 min (bands at 262 k-points) to 6.3 min (bands at 320 k-points) on 16 vCPUs (Intel Xeon), summing to 31 min.", "BoltzTraP2, band interpolation and Boltzmann transport, 3 runs (24 atoms, 12 bands): from 3 s (106 irreducible k-points) to 7 s (787 irreducible k-points) on 4 vCPUs (AMD EPYC), summing to 14 s.", "Together these used 8.2 vCPU-hours."]}}